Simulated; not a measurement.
{"formula": "MgZn7Se8", "space_group": "F-43m", "property": "a dopant's or impurity's charge states, levels and formation energy", "of": {"defect": "I on Se's site", "site": ["Se", "16e", 0.6251, 0.6251, 0.6251]}, "series": ["Guests on Se's site in MgZn7Se8 (F-43m)", "I on Se's site in different crystals"], "results": {"r²SCAN": {"method": {"name": "r²SCAN supercell at one k-point, searched from several starting structures in PBEsol, corrected for its size, and set against HSE06's band edges, with the energies of the states that are stable or nearly so from a larger supercell of 128 atoms", "program": "VASP 6.6.1 for the supercells and the alignment of the band edges, and our DFT code for the host's permittivities, gap in HSE06 and competing phases, with our own scripts for the search, the relaxations and the size correction", "known_error": "As it's run here, 16 levels of single donors were 0.12 eV from measured ones on average, or 39% of their mean depth. It gave no value for 4 more, which may be the harder ones. The tests of the method as it's run here weren't blind: the calculation, and our rules for which values count, were refined after results on those cases had been seen, though nothing was fitted to them. With earlier builds and no larger supercell, a blind test missed our pass mark on 20 donors, whose depths were 0.15 eV from measured ones on average (75% of the mean depth). Formation energies were checked only for 8 interstitial 3d metals in Si, and were 0.43 eV (16%) from measured ones on average, and mostly too low.", "formation_energies": "They are VASP's, all raised by 0.02 eV, which is our DFT code's difference from it on single points at a charge of +1, each with its own elements. That is because VASP's PAW files here are lighter."}, "values": {"host_band_gap_in_HSE06_eV": 2.5, "stable_charges": [1, 0], "further_charges_may_be_stable": true, "transition_levels": [{"charges": "+1/0", "rests_on": "a hydrogen-like model with r²SCAN's band mass", "above_valence_band_eV": 2.47, "below_conduction_band_eV": 0.02, "kind": "shallow donor"}], "formation_energy_with_fermi_level_at_valence_band_top_eV": {"+1": -0.97, "0": 1.5}, "formation_energy_with_fermi_level_in_mid_gap_eV": 0.28, "growth_for_these_energies": {"favours_the_defect": "most", "chemical_potentials_from_elements_at_0_K_eV": {"I": -1.22, "Se": -1.7}, "in_equilibrium_with": ["the phases into which the crystal would decompose, in its place", "elemental Zn", "solid ZnSe from the Materials Project", "solid MgI₂ from the Materials Project", "solid MgSe from the Materials Project"]}}, "bader_charges": {"method": "Bader's partition of r²SCAN's density in our DFT code, on VASP's structures and spins, in units of e. They are usually much smaller than formal charges.", "by_the_cell's_charge": {"+1": {"guest": -0.44, "atom_that_it_replaces": -0.84, "nearest_neighbours": [{"element": "Zn", "count": 4, "mean_charge": 0.83, "in_the_perfect_crystal": 0.84}]}}}, "second_code": {"method": "Our DFT code repeated the stable states in r²SCAN as single points on VASP's structures and spins, with its own PAW files and its own energies of the elements. It then searched each for a lower electronic state, with the spin free and the atoms held. The structures, the band edges, any change in a larger supercell and any hydrogen-like estimate are taken from the first calculation, so those aren't checked.", "formation_energy_from_the_elements_in_mid_gap": {"VASP_eV": 0.75, "dft_eV": 0.76, "difference_as_percent": 2.1}, "search_by_charge": {"+1": "It found no state more than 0.05 eV lower."}}}, "HSE06": {"method": {"name": "HSE06 supercell at one k-point, with the atoms relaxed from where r²SCAN left them after a search in PBEsol, and corrected for its size, with r²SCAN's changes of energy in a larger supercell of 128 atoms", "program": "Our DFT code, after the semilocal runs in VASP 6.6.1, with our own scripts for the search, the relaxations and the size correction", "known_error": "As it's run here, 19 levels of single donors were 0.10 eV from measured ones on average, or 32% of their mean depth. It gave no value for 1 more, which may be the harder ones. The tests of the method as it's run here weren't blind: the calculation, and our rules for which values count, were refined after results on those cases had been seen, though nothing was fitted to them. With an earlier build of VASP, no larger supercell and the atoms held, a blind test missed our pass mark on 20 donors, whose depths were 0.13 eV from measured ones on average (59% of the mean depth)."}, "values": {"host_band_gap_eV": 2.5, "stable_charges": [1, 0], "further_charges_may_be_stable": true, "transition_levels": [{"charges": "+1/0", "rests_on": "a hydrogen-like model with r²SCAN's band mass", "above_valence_band_eV": 2.47, "below_conduction_band_eV": 0.02, "kind": "shallow donor"}]}}, "DD-RSH-CAM": {"method": {"name": "DD-RSH-CAM supercell at one k-point, with the atoms relaxed from where r²SCAN left them after a search in PBEsol, and corrected for its size, with r²SCAN's changes of energy in a larger supercell of 128 atoms", "program": "Our DFT code, after the semilocal runs in VASP 6.6.1, with our own scripts for the search, the relaxations and the size correction", "known_error": "As it's run here, 20 levels of single donors were 0.15 eV from measured ones on average, or 50% of their mean depth, and mostly too deep. The tests of the method as it's run here weren't blind: the calculation, and our rules for which values count, were refined after results on those cases had been seen, though nothing was fitted to them. With an earlier build of VASP, no larger supercell and the atoms held, a blind test missed our pass mark on 17 donors, whose depths were 0.19 eV from measured ones on average (79% of the mean depth)."}, "values": {"host_band_gap_eV": 3.2, "stable_charges": [1, 0], "further_charges_may_be_stable": true, "transition_levels": [{"charges": "+1/0", "rests_on": "a hydrogen-like model with r²SCAN's band mass", "above_valence_band_eV": 3.18, "below_conduction_band_eV": 0.02, "kind": "shallow donor"}]}}}, "agreement": "The functionals r²SCAN, HSE06 and DD-RSH-CAM agree that this defect can turn positive (a donor level), and that it is stable at a charge of +1 and 0. A level counts here however deep it is, and needn't dope the crystal. Further charges may be stable in each. The one level that can be compared is (+1/0): r²SCAN, HSE06 and DD-RSH-CAM make it shallow by the same hydrogen-like model, and differ by under 1% of the gap. These results aren't independent: the hybrids start from r²SCAN's structures and spins, or from each other's, and try no other charge, and r²SCAN takes HSE06's band edges.", "formation_energy_from_the_elements_in_mid_gap": {"about": "The guest comes from its element at 0 K, and any atom that it replaces returns to its own, so no compound limits their chemical potentials. The Fermi level is in the middle of HSE06's gap, and each method has its own lowest charge there. The elements have r²SCAN's structures and magnetic orders in each method, but for weak moments and moves worth under 0.05 eV, and any change that r²SCAN found in a larger supercell is added in each. Unless it's noted otherwise, the r²SCAN and rev-vdW-DF2 values are VASP's, shifted by our DFT code's difference from it on single points in r²SCAN. The HSE06 value comes from the same code and supercells as its levels, with no dispersion forces. The rev-vdW-DF2 value comes from single points in VASP on r²SCAN's structures and spins, at each charge within 0.5 eV of the lowest in r²SCAN. HSE06's and rev-vdW-DF2's formation energies haven't been checked against measurements.", "r²SCAN": {"program": "VASP, shifted towards our DFT code", "charge": 1, "energy_eV": 0.76}, "HSE06": {"program": "our DFT code", "charge": 1, "energy_eV": 0.75, "by_charge_with_fermi_level_at_valence_band_top_eV": {"+1": -0.5}}, "rev-vdW-DF2": {"program": "VASP, shifted towards our DFT code", "charge": 1, "energy_eV": 0.75}, "agreement": {"on_the_sign": "they agree", "spread_eV": 0.01, "spread_as_percent_of_the_mean_size": 1}}, "explaining_quantities": {"about": "These are for the first supercell, and the charges that came out stable, except those whose energy is only an estimate. Each functional relaxes from the last one's structure, and stops once it's predicted to gain under 8 meV more (16 in r²SCAN, after its first step), so distances may be a few hundredths of an Å off its own minimum, or still the last one's. One k-point can split bonds that should be equal, by as much as 6% for a soft centre in a narrow gap, and so a splitting of that size doesn't show a real distortion. A guest's move off its site may be false too. Orbitals are Kohn–Sham ones at the supercell's one k-point, which misses the band edges, and count from that functional's own valence-band top with no correction for the cell's charge, so they aren't transition levels. The nearest atoms needn't all be bonded.", "host_band_edges_on_r²SCAN's_structure_with_the_mean_potentials_aligned": {"r²SCAN": {"valence_band_top_eV": 0.0, "conduction_band_bottom_eV": 1.95}, "HSE06": {"valence_band_top_eV": -0.34, "conduction_band_bottom_eV": 2.16}}, "host_static_permittivity_in_r²SCAN_principal_values": [9.2, 9.2, 9.2], "r²SCAN": {"moments_and_shares": "within VASP's atomic spheres", "nearest_atoms_of_the_replaced_atom_Å": {"Zn": [2.47, 2.47, 2.47, 2.47]}, "by_charge": {"+1": {"no_atom_moved_in_this_functional": true, "nearest_atoms_Å": {"Zn": [2.77, 2.79, 2.79, 2.8]}, "guest_off_its_site_Å": 0.0, "largest_move_of_a_host_atom_Å": 0.33, "the_cell's_moment_μB": 0, "highest_filled_orbital": {"eV": -0.19, "percent_on_the_guest": 1}, "lowest_empty_orbital": {"eV": 2.75, "percent_on_the_guest": 1}}}}, "HSE06": {"moments_and_shares": "Hirshfeld's and Voronoi's, in our DFT code", "nearest_atoms_of_the_replaced_atom_Å": {"Zn": [2.47, 2.47, 2.47, 2.47]}, "by_charge": {"+1": {"no_atom_moved_in_this_functional": true, "nearest_atoms_Å": {"Zn": [2.77, 2.79, 2.79, 2.8]}, "guest_off_its_site_Å": 0.0, "largest_move_of_a_host_atom_Å": 0.33, "the_cell's_moment_μB": 0, "highest_filled_orbital": {"eV": -0.21, "percent_on_the_guest": 1}, "lowest_empty_orbital": {"eV": 3.32, "percent_on_the_guest": 1}}}}, "DD-RSH-CAM": {"moments_and_shares": "Hirshfeld's and Voronoi's, in our DFT code", "nearest_atoms_of_the_replaced_atom_Å": {"Zn": [2.47, 2.47, 2.47, 2.47]}, "by_charge": {"+1": {"no_atom_moved_in_this_functional": true, "nearest_atoms_Å": {"Zn": [2.77, 2.79, 2.79, 2.8]}, "guest_off_its_site_Å": 0.0, "largest_move_of_a_host_atom_Å": 0.33, "the_cell's_moment_μB": 0, "highest_filled_orbital": {"eV": -0.22, "percent_on_the_guest": 1}, "lowest_empty_orbital": {"eV": 4.0, "percent_on_the_guest": 1}}}}}, "structure": {"host": {"relaxed_in": "r²SCAN", "relaxed_by": "our DFT code", "cell": {"a": 11.404}, "sites": [["Mg", "4a", 0, 0, 0], ["Zn", "4b", 0.5, 0.5, 0.5], ["Zn", "24g", 0.0001, 0.25, 0.25], ["Se", "16e", 0.128, 0.128, 0.128], ["Se", "16e", 0.6251, 0.6251, 0.6251]], "starting_structure": "an ordered model of a disordered alloy, made by putting other elements into a structure from the Materials Project or the Crystallography Open Database and relaxing it with the learned potential PET-OMat"}, "defect_in_r²SCAN": {"supercell_vectors_Å": [[0.0, 11.404, 0.0], [-11.404, 0.0, 0.0], [0.0, 0.0, 11.404]], "the_16_nearest_atoms_from_the_guest_by_charge_Å": {"+1": [["Zn", 1.6, 1.6, -1.6], ["Zn", -1.62, 1.61, 1.61], ["Zn", 1.61, -1.62, 1.61], ["Zn", -1.62, -1.62, -1.61], ["Se", 0.01, 2.88, 2.88], ["Se", 2.88, 2.88, 0.01], ["Se", 2.88, 0.01, 2.88], ["Se", 2.84, 0.02, -2.92], ["Se", 0.01, 2.84, -2.92], ["Se", 2.85, -2.91, 0.01], ["Se", -2.91, 2.85, 0.01], ["Se", 0.01, -2.88, -2.88], ["Se", 0.01, -2.92, 2.85], ["Se", -2.92, 0.01, 2.85], ["Se", -2.89, 0.01, -2.88], ["Se", -2.89, -2.89, 0.02]]}}}, "notes": {"on all the methods": ["Charges from +1 to −1 were calculated, in a supercell of 64 atoms whose images lie 11.4 Å apart. There, at one mean-value k-point, away from Γ, VASP relaxed 33 defect structures with PBEsol, and then, with r²SCAN, the best at each charge that the defect held. A relaxation stops, often at its first step in the second functional, once it is predicted to gain under 4 meV more in the first or 8 meV in the second (16 after its first step), and that gain is counted. One that runs out of steps may have up to 50 meV left. The size correction (after Kumagai and Oba) uses a static permittivity of 9.2. Of the structures in PBEsol, 12 began from random distortions on the reported site, at a charge of +1. Where PBEsol left other forms near the best there, the lowest few were relaxed in r²SCAN too. That stage found no clearly lower state that is counted. Since the first supercell's size can decide between close structures, one more of them, at a charge of +1, was relaxed in r²SCAN in a larger one too. No clearly lower state came of that. Each of two sites of Se had its own search through the charges. The numbers here are for the site Se2, on which the defect costs least in r²SCAN, to within 0.05 eV, at a charge of +1.", "At a charge of +1, it has 4 Zn at 2.77 to 2.80 Å, where Se had 4 Zn at 2.47 Å.", "At a charge of −1 the extra electrons spread widely from each of the search's usual starting structures that settled in PBEsol, whose conduction band lies too low. So four distorted starting structures were relaxed again at a k-point where that band lies 0.82 eV higher. None gave a settled structure with those electrons localised in the gap. A DX centre isn't ruled out.", "The levels on the other site are only for information, and are from r²SCAN's energies in the first supercell, counted from HSE06's valence-band top. On Se1 it costs 0.12 eV more in mid-gap, and has (+1/0) shallow, about 0.023 eV from the conduction-band bottom by a hydrogen-like model.", "Only the nearest neighbours are listed, so longer bonds may be left out.", "An element's sites are numbered in the order in which the structure lists them.", "Every value leaves out spin–orbit coupling, which in r²SCAN narrows the host's gap by 0.12 eV (6%).", "The host was relaxed with its symmetry kept. On a coarser k-mesh that both codes took, VASP's gap with the supercell's PAW files differs from our DFT code's in HSE06 by −0.019 eV (−0.7%), and in DD-RSH-CAM by −0.023 eV (−0.7%).", "DD-RSH-CAM's share of exact exchange comes from the electronic permittivity in r²SCAN, and wasn't made self-consistent. Fitted to the screening in the random-phase approximation on r²SCAN's bands, its inverse range is 1.22 Å⁻¹.", "The search can still miss a lower structure. In 91 settled defects of a random sample, twelve further random starting structures at each charge that they held lowered the least energy at some Fermi level by over 0.1 eV in 11, in r²SCAN's first supercell. The median of those falls was 0.4 eV (17% of the gap), and the largest 1.9 eV. Counting unstable charges too, 27 of 424 states fell by over 0.1 eV. This record's values include no such further random structures.", "To scale any error here, 0.1 eV is 4% of this crystal's gap in HSE06. The tests and other runs of ours that the methods' notes cite mostly used earlier builds of the programs."], "on r²SCAN": ["Aligned by the mean electrostatic potential, HSE06's valence-band top lies 0.34 eV below r²SCAN's, and its conduction-band bottom 0.20 eV above r²SCAN's, whose gap is 1.95 eV with the supercell's settings. Unless it is said below, a deep level stays put while those edges move, so its depth changes by that edge's shift.", "With r²SCAN, VASP also relaxed the states that are stable or nearly so in a larger supercell, of 128 atoms whose images lie 16.1 Å apart, and corrected them likewise. That changed their energies by +0.02 eV at +1. The results include those changes, while the structures are the first cell's. Any other charge takes the change of the nearest one that was repeated. Counting from the valence-band top, the first cell alone gave (+1/0) shallow, about 0.023 eV from the conduction-band bottom by a hydrogen-like model.", "The level (+1/0) is shallow: no deeper state of its electron was found by a search that began in PBEsol, and a hydrogen-like model with a calculated band mass of 0.14 free-electron masses binds it by roughly 0.023 eV.", "These energies put the crystal 8 meV per atom above its competing phases of other formulas, which is within the functional's error, so it is taken as level with them, which narrows the chemical potentials' range or fixes them.", "I₂ is taken as no richer than at 1000 K and 1 bar, and all else is at 0 K. With the Fermi level less than 0.97 eV above the valence-band top its energy is below zero, so it would form until it had pushed the Fermi level back.", "The supercell's shape and volume were held, and the strain around this I reaches its images, so the formation energies may be too high or too low.", "HSE06 often makes so wide a gap too narrow, by a few tenths of an eV or, in the widest, by over 2 eV, so levels may lie further from one edge or both than is given, and one just inside the true gap may be missed. The edges' error also passes into the formation energies of charged states, and of those with a shallow or localised carrier.", "The chemical potentials rest on energies at 0 K in r²SCAN, by our DFT code, of the elements, the host and any competing phases, each relaxed within its symmetry and searched for lower magnetic states in small cells. Those phases were picked from lists of known and predicted crystals by earlier calculations and learned potentials' estimates, so one may have been missed. Unmeasured cells that seem to be only the host with a little of the guest weren't counted."], "on HSE06": ["Our DFT code then relaxed the perfect cell and two of the defect's structures in HSE06, on the same lattice. The perfect cell's atoms hardly moved. The valence-band top and the gap of 2.50 eV are HSE06's by our DFT code for the crystal's own cell, whose atoms were relaxed likewise, but on a k-mesh and with its symmetry kept. That hardly changed the gap.", "At each structure's end our DFT code searched for a lower electronic state, with the net spin free. The atoms were held in that search, so it can miss a state that is lower only once they have moved. For the states that count it found none more than 0.03 eV lower.", "With r²SCAN, VASP also relaxed the states that are stable or nearly so in a larger supercell, of 128 atoms whose images lie 16.1 Å apart, and corrected them likewise. That changed their energies by +0.02 eV at +1. HSE06 wasn't run in that cell, and its energies at those charges are given the same changes. Any other charge takes the change of the nearest one that was repeated.", "As the Fermi level rises through the gap, the defect's charge goes from +1 to 0. (+1/0) is shallow: no deeper state of its electron was found, and a hydrogen-like model with a calculated band mass of 0.14 free-electron masses binds it by roughly 0.023 eV. No negative state was found to be stable in the gap.", "Counting from the valence-band top, the study from r²SCAN's energies, in the same gap, has (+1/0) shallow, about 0.023 eV from the conduction-band bottom by a hydrogen-like model.", "In HSE06 some of the charge is in a band at a charge of 0, so that state is left out.", "The defect's own relaxation in HSE06 gained 0.00 eV at +1.", "These further numbers aren't settled. A state at a charge of 0 isn't counted, since some of the charge is in a band. If it is counted, then by HSE06's own states, at +1 and 0, (+1/0) lies 0.60 eV inside the conduction band. The energy of so spread an electron depends on the cell. At its one k-point, the perfect crystal's lowest empty level lies 0.86 eV above the conduction-band bottom, and the electron gains up to 0.09 eV by exchange with itself.", "A shallow level's depth isn't the hybrid's own, since the model takes the mass and permittivity that the study in r²SCAN used. HSE06 often makes so wide a gap too narrow, by a few tenths of an eV or, in the widest, by over 2 eV, so levels may lie further from one edge or both than is given, and one just inside the true gap may be missed."], "on DD-RSH-CAM": ["Our DFT code then relaxed the perfect cell and two of the defect's structures in DD-RSH-CAM, on the same lattice. The perfect cell's atoms moved by up to 0.01 Å, which gained 0.02 eV, and the defect's structures were given the same moves beforehand. The valence-band top and the gap of 3.20 eV are DD-RSH-CAM's by our DFT code for the crystal's own cell, whose atoms were relaxed likewise, but on a k-mesh and with its symmetry kept. That hardly changed the gap. DD-RSH-CAM's share of exact exchange falls from 100% at short range to 16% at long range, which is the inverse of the crystal's electronic permittivity, and is half way between at 0.4 Å.", "At each structure's end our DFT code searched for a lower electronic state, with the net spin free. The atoms were held in that search, so it can miss a state that is lower only once they have moved. For the states that count it found none more than 0.03 eV lower.", "With r²SCAN, VASP also relaxed the states that are stable or nearly so in a larger supercell, of 128 atoms whose images lie 16.1 Å apart, and corrected them likewise. That changed their energies by +0.02 eV at +1. DD-RSH-CAM wasn't run in that cell, and its energies at those charges are given the same changes. Any other charge takes the change of the nearest one that was repeated.", "As the Fermi level rises through the gap, the defect's charge goes from +1 to 0. (+1/0) is shallow: no deeper state of its electron was found, and a hydrogen-like model with a calculated band mass of 0.14 free-electron masses binds it by roughly 0.023 eV. No negative state was found to be stable in the gap.", "Counting from the valence-band top, the study from r²SCAN's energies, in HSE06's gap of 2.5 eV, has (+1/0) shallow, about 0.023 eV from the conduction-band bottom by a hydrogen-like model.", "In DD-RSH-CAM some of the charge is in a band at a charge of 0, so that state is left out.", "The defect's own relaxation in DD-RSH-CAM gained 0.00 eV at +1.", "These further numbers aren't settled. A state at a charge of 0 isn't counted, since some of the charge is in a band. If it is counted, then by DD-RSH-CAM's own states, at +1 and 0, (+1/0) lies 0.41 eV inside the conduction band. The energy of so spread an electron depends on the cell. At its one k-point, the perfect crystal's lowest empty level lies 0.85 eV above the conduction-band bottom, and the electron gains up to 0.26 eV by exchange with itself.", "A shallow level's depth isn't the hybrid's own, since the model takes the mass and permittivity that the study in r²SCAN used."]}, "run_times": ["HSE06 single point, with a search for lower states, in our DFT code (64 atoms): 235 s on 8 vCPUs (AMD EPYC).", "HSE06 relaxation, with a search for lower states, in our DFT code, 3 runs (64 atoms): 91 to 449 s each on 8 vCPUs (AMD EPYC, Intel Xeon).", "HSE06 band edges of the host in our DFT code (16 atoms): 20 s on 16 vCPUs (AMD EPYC).", "HSE06 relaxation of the host's own cell in our DFT code (16 atoms): 105 s on 8 vCPUs (Intel Xeon).", "HSE06 band edges of the host in our DFT code (16 atoms): 64 s on 8 vCPUs (AMD EPYC).", "DD-RSH-CAM single point, with a search for lower states, in our DFT code (64 atoms): 280 s on 8 vCPUs (AMD EPYC).", "DD-RSH-CAM relaxation, with a search for lower states, in our DFT code, 3 runs (64 atoms): 210 to 559 s each on 8 vCPUs (AMD EPYC, Intel Xeon).", "DD-RSH-CAM band edges of the host in our DFT code (16 atoms): 48 s on 16 vCPUs (AMD EPYC).", "DD-RSH-CAM relaxation of the host's own cell in our DFT code (16 atoms): 224 s on 8 vCPUs (Intel Xeon).", "DD-RSH-CAM band edges of the host in our DFT code (16 atoms): 260 s on 8 vCPUs (Intel Xeon).", "HSE06 single point of a reference in our DFT code, 2 runs (3 to 4 atoms): 17 s each on 8 vCPUs (AMD EPYC).", "r²SCAN single point, with a search for lower states, in our DFT code, 2 runs (64 atoms): 56 to 57 s each on 8 vCPUs (AMD EPYC).", "r²SCAN single point of a reference in our DFT code, 2 runs (3 to 4 atoms): 3 to 11 s each on 8 vCPUs (AMD EPYC)."]}